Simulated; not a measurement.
{"formula": "Sr2Ir4Sn3Ge", "space_group": "P-4m2", "property": "optical response and colour of a metal", "method": {"name": "r²SCAN", "program": "dft", "known_error": "In our tests on 21 metals, its reflectance near 633 nm missed the measured one by 4 percentage points in the median, but by 19 to 28 in copper, TiN and AuAl₂, and in an earlier test by 38 in VN."}, "notes": ["The spectrum is that of independent particles, without local fields or spin–orbit coupling. The free electrons' damping isn't calculated, but taken as 0.1 eV. The transitions between bands are smeared by 0.1 eV, and their lifetimes, which would smooth peaks and dips, are left out.", "A reflectance is a flat surface's at normal incidence, and the colour is that of its mirror reflection in daylight. They and ε are means over polarisations. The film is free-standing and has that mean ε, and the sunlight is AM1.5G. The sphere is far smaller than the wavelength, and a value for a range is a mean over photon energy.", "The lowest plasmon is taken as the first energy at which ε₁ rises through zero with an ε₂ under 2, or under 5 if that zero is sharp. The strongest peak of energy loss can lie far higher. Over 8 eV ε₁ often grazes zero, so the plasmon can be many eV wide, and another zero could have counted. Its energy hasn't been tested against measurement."], "structure": {"cell": {"a": 4.462, "c": 10.794}, "sites": [["Sr", "2g", 0, 0.5, 0.2502], ["Ir", "1a", 0, 0, 0], ["Ir", "1b", 0.5, 0.5, 0], ["Ir", "2g", 0, 0.5, 0.6223], ["Sn", "1c", 0.5, 0.5, 0.5], ["Sn", "2g", 0, 0.5, 0.8692], ["Ge", "1d", 0, 0, 0.5]], "relaxed_in": "r²SCAN", "starting_structure": "a calculated one from the Alexandria database"}, "values": {"unscreened_plasma_energy_of_free_electrons_eV": 3.66, "least_unscreened_plasma_energy_over_polarisations_eV": 1.91, "polarisation_of_plasmon_and_onset": "across c", "lowest_plasmon_eV": 12.86, "interband_onset_eV": null, "reflectance_percent": {"450 nm": 47, "550 nm": 54, "633 nm": 57, "650 nm": 59}, "permittivity_at_633_nm": {"ε1": -4.8, "ε2": 15}, "interband_ε2": {"0.5 eV": 67, "0.75 eV": 42, "1 eV": 39, "1.25 eV": 31, "1.5 eV": 22, "2 eV": 15, "3 eV": 8.3, "5 eV": 5.8}, "plasmonic_quality_−ε1/ε2_at_633_nm": 0.32, "colour_CIELAB": {"L*": 78, "a*": 0, "b*": 6, "C*": 6}, "sunlight_absorbed_by_an_opaque_piece_percent": 40, "daylight_through_a_10_nm_film_percent": 31, "width_of_hyperbolic_range_eV": 0.0, "absorption_of_a_small_sphere_in_water_um2_per_um3": {"400 to 700 nm": 24, "700 to 1350 nm": 5.3}, "mean_interband_ε2_from_800_to_2500_nm": 39}, "ground_state": {"method": "r²SCAN", "program": "dft", "energy_above_hull_meV_per_atom": 54, "magnetic_order": "none"}, "notes_on_the_results": {"notes": ["The free electrons' plasma energy is 3.66 eV (4.3 across c and 1.9 along c). The plasmon is given for light polarised across c, where the crystal conducts best. That polarisation's ε₁ first rises through zero at 4.22 eV, but with an ε₂ of 4.9 that is too damped to count as a plasmon. With such a loss a zero counts only if its width is under a fifth of its energy, and this one's width is 2.59 eV. The lowest zero that is sharp, or has little loss, is the plasmon at 12.86 eV.", "Up to 8 eV, the mean ε₂ of the transitions between bands has a local peak of 6.6 at 5.6 eV. For light polarised across c, the ε₂ of the transitions between bands is already over 1 at 0.3 eV, the lowest energy that is looked at, so no onset is given. A clear window, in which it stays under 1 just above the plasmon, is looked for only where the plasmon lies under 5 eV.", "Between 0.5 and 5 eV, a small sphere of it in water absorbs with its most prominent peak at 3.90 eV, where its cross-section for each volume is 57 μm² per μm³ and ε is −1.5 + 5.6i for the polarisation that absorbs most. The sphere's plasmon needs ε₁ near −3.5 and a small ε₂.", "From 3.35 eV to 4.21 eV, ε₁ is negative for one polarisation and positive for another, and that is the widest of several such stretches. But to count as hyperbolic it has to be larger in size than ε₂ in both, and no such range is 0.05 eV wide. Within that stretch it comes nearest at 3.86 eV, where ε is −1.8 + 5.8i across c and 1.5 + 4.8i along c."]}, "run_times": {"this_property": ["r²SCAN single point with independent-particle optics (10 atoms, 294 k-points, 147-point k-mesh for the optics, 168 bands, k·p interpolation between the k-points): 2.0 min on 4 vCPUs (AMD EPYC)."]}}